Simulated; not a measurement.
{"formula": "Co2MnSi", "space_group": "Fm-3m", "property": "relaxed structure and ground state", "method": {"name": "revPBE+D3", "program": "dft", "in_general": "The crystal is relaxed with density functional theory in a plane-wave PAW code, using revPBE+D3, with spin. That is revPBE, a GGA functional, with the D3(BJ) correction for dispersion forces. DFT starts from a learned potential's guess (PET-MAD or PET-OMat) where that lies near the starting structure, and from the starting structure too where the guess goes far. A few collinear magnetic orders are tried wherever a moment survives, and the relaxation keeps the starting symmetry unless such an order lowers it. All this is at 0 K, for perfectly ordered crystals, without zero-point energy, spin–orbit coupling or a Hubbard U."}, "structure": {"cell": {"a": 5.552}, "sites": [["Co", "8c", 0.25, 0.25, 0.25], ["Mn", "4a", 0, 0, 0], ["Si", "4b", 0.5, 0.5, 0.5]], "relaxed_in": "revPBE+D3", "starting_structure": "a calculated one from the Materials Project", "before_relaxation": {"space_group": "Fm-3m", "cell": {"a": 5.585}, "sites": [["Co", "8c", 0.25, 0.25, 0.25], ["Mn", "4a", 0, 0, 0], ["Si", "4b", 0.5, 0.5, 0.5]]}}, "values": {"volume_Å3_per_atom": 10.7, "density_g_per_cm3": 7.8, "formation_energy_eV_per_atom": -0.551, "band_gap_eV": 0.0, "magnetic_order": "ferromagnetic", "net_spin_moment_μB_per_formula_unit": 5.0, "largest_atomic_spin_moment_μB": 2.86}, "notes_on_the_results": {"notes": ["Relaxed Co₂MnSi: space group Fm-3m, 4 atoms in the primitive cell, 10.70 Å³ per atom, 7.80 g/cm³", "Neighbours: Co has 4 Mn at 2.40 Å, 4 Si at 2.40 Å and 6 Co at 2.78 Å. Mn has 8 Co at 2.40 Å and 6 Si at 2.78 Å. Si has 8 Co at 2.40 Å and 6 Mn at 2.78 Å. The shortest Mn–Mn distance is 3.93 Å and Si–Si 3.93 Å.", "Formation energy: −0.551 eV per atom, from ferromagnetic hcp Co (space group P6_3/mmc), antiferromagnetic γ-Mn (space group I4/mmm, not its usual form) and Si (space group Fd-3m).", "Magnetism: ferromagnetic, with a net moment of 5.00 μB per formula unit (μ₀M = 1.362 T). The moments within atomic spheres, whose radii are about 0.4 of each atom's shortest bond and so grow with it, are Co 1.08, Mn 2.86, Si −0.04 μB.", "This is the lowest state found from nine collinear starts. On the structure relaxed from parallel spins, rougher runs with fewer k-points give the states these energies in meV per Co or Mn atom, by the share of pairs that are opposed: parallel, 0; 1/4 of Co–Mn at 2.40 Å, 1/3 of Co–Co at 2.78 Å and half of Mn–Mn at 3.93 Å (0.8 μB on Co), +121; 1/4 of Co–Mn at 2.40 Å, half of Co–Co at 2.78 Å and half of Mn–Mn at 3.93 Å (0.7 μB on Co), +146. With each relaxed and with the full k-points, the best other state of this shape lies 143 meV per Co or Mn atom higher. One opposed order ends in a cell of another shape, which differs from this one by a strain of up to 14%, and lies 102 meV per Co or Mn atom above this state. That isn't a coupling of the spins, and isn't counted as one. An order that turns over less often, as with two layers up and two down, or unevenly, as with one spin in four, lies closer to parallel spins, at +121 meV per Co or Mn atom in the rougher runs, but isn't counted as the best other state. The list leaves out further states, from +154 up.", "Band gap (revPBE+D3): none, so it is a metal. Its electrons could fill whole bands, but these overlap the next by at least 1.71 eV. The density of states at the Fermi level, averaged over about 0.1 eV, is 0.30 per eV per atom. Its spin polarisation is 100%, in favour of the majority spin. It is a half-metal: the minority spin has a gap of 0.92 eV, with the Fermi level 0.45 eV above the gap's lower edge."]}, "run_times": {"this_calculation": ["revPBE+D3 single point, 10 runs: from 5 s (4 atoms, 9×9×9 k-mesh, light settings) to 22 s (8 atoms, 512 k-points, spin-polarised, light settings) on 4 vCPUs, summing to 2.3 min.", "revPBE+D3 relaxation, 4 runs (spin-polarised): from 23 s (4 atoms, 1,024 k-points, 6 steps) to 59 s (8 atoms, 490 k-points, 8 steps) on 4 vCPUs (Intel Xeon), summing to 2.6 min.", "revPBE+D3 relaxation, 3 runs (8 atoms, spin-polarised): from 4 s (500 k-points, 5 steps) to 6 s (980 k-points, 4 steps) on 16 vCPUs (AMD EPYC), summing to 15 s.", "revPBE+D3 single point, 3 runs (spin-polarised, light settings): from 13 s (4 atoms, 9×9×9 k-mesh) to 54 s (8 atoms, 512 k-points) on 4 vCPUs, summing to 86 s.", "revPBE+D3 single point (16 atoms, 256 k-points, spin-polarised, light settings): 13 s on 16 vCPUs (AMD EPYC).", "revPBE+D3 single point with band energies, 2 runs (4 atoms, 17×17×17 k-mesh, spin-polarised): 9 s (bands at 177 k-points) and 18 s (bands at 11 k-points) on 4 vCPUs.", "s-dftd3, D3 dispersion energies at several volumes (4 atoms): 1 s on 4 vCPUs (AMD EPYC).", "Together these used 35 vCPU-minutes."]}}